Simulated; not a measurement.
{"formula": "Na2VAs2", "space_group": "Ibam", "property": "altermagnetism and spin splitting", "method": {"name": "r²SCAN", "program": "dft", "known_error": "Its classing of a given order agreed with a second analysis for all 137 antiferromagnets in our tests, so it is as sure as the calculated order and structure."}, "notes": ["In the calculated order, spins are parallel out to 5.98 Å, and opposed in all of the V–V pairs at 6.49 Å and in half at 6.99 Å. The real crystal's pattern can be another.", "The remaining notes are on the crystal's structure and ground state.", "r²SCAN can choose the wrong magnetic order, or give one to a crystal that really has none."], "caution": "The crystal's structure or ground state is in some doubt; see the notes after the results.", "values": {"is_altermagnet": false, "largest_spin_moment_within_a_sphere_μB": 1.33}, "structure": {"cell": {"a": 6.486, "b": 12.392, "c": 5.985}, "sites": [["Na", "8j", 0.1678, 0.3485, 0], ["V", "4a", 0, 0, 0.25], ["As", "8j", 0.2065, 0.1056, 0]], "relaxed_in": "r²SCAN", "starting_structure": "a calculated one from the Alexandria database"}, "ground_state": {"method": "r²SCAN", "program": "dft", "energy_above_hull_meV_per_atom": 0, "magnetic_order": "antiferromagnetic"}, "notes_on_the_results": {"notes": ["It isn't an altermagnet, since a translation takes one spin's atoms to the other's, which makes the two spins' bands the same at every k-point. None of the orders that were searched is one.", "The remaining notes are on the crystal's structure and ground state.", "Calculated moments can open a gap as narrow as this crystal's in one that is really a metal, as r²SCAN's do in TaSe₂, though a real gap may also be wider."]}}